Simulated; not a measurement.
{"formula": "CuGaRhO4", "space_group": "Imma", "property": "electric field gradients and quadrupole couplings", "method": {"name": "r²SCAN+U (U = 3 eV on Cu)", "program": "dft", "known_error": "In our tests on 74 crystals, none a known magnet or with a U, 83 quadrupole couplings lay typically 10% from the measured ones, but small ones can be far off, and in four salts with nearly degenerate d orbitals Fe's Mössbauer splittings were mostly 1.6 to 3 times too large."}, "notes": ["The gradients are for atoms at rest. Vzz is the tensor's principal value of largest size. A coupling is the size of eQVzz/h, for the isotope's tabulated quadrupole moment Q (Stone, IAEA, INDC(NDS)-0833, 2021). A site's number counts its element's sites in the structure's order.", "The gradients are those of the magnetic state, whose order, uneven filling of the orbitals or slight distortion can give a site a gradient or an asymmetry that the structure's symmetry forbids. Where it makes a site's atoms differ, the largest is given. An NQR line leaves out the hyperfine field of that order, which would split it.", "The remaining notes are on the crystal's structure and ground state.", "In our tests on ten oxides and oxychlorides of divalent Cu, the gap in r²SCAN with a U missed measured ones by 0.4 eV on average, and was from 1.0 too narrow to 0.4 too wide.", "r²SCAN+U can choose the wrong magnetic order, or give one to a crystal that really has none.", "Where Cu is beyond divalent, the gap and the moments can be false: r²SCAN with a U gave both to LaCuO₃, whose films are paramagnetic metals (Wang et al., arXiv:2504.07369, 2025)."], "caution": "Some of these results are doubtful; see the notes after them.", "values": {"sites": {"Cu": {"Vzz_1e21_V_per_m2": -22.1, "asymmetry": 0.17, "Vzz_axis": "along b", "isotope": "63Cu", "quadrupole_coupling_size_MHz": 118, "highest_NQR_line_MHz": 59.1}, "Ga": {"Vzz_1e21_V_per_m2": 3.67, "asymmetry": 0.45, "isotope": "69Ga", "quadrupole_coupling_size_MHz": 15.2, "highest_NQR_line_MHz": 7.83}, "Rh": {"Vzz_1e21_V_per_m2": -4.2, "asymmetry": 0.88}, "O1": {"Vzz_1e21_V_per_m2": 3.83, "asymmetry": 0.11, "isotope": "17O", "quadrupole_coupling_size_MHz": 2.37, "highest_NQR_line_MHz": 0.71}, "O2": {"Vzz_1e21_V_per_m2": -3.91, "asymmetry": 0.46, "isotope": "17O", "quadrupole_coupling_size_MHz": 2.42, "highest_NQR_line_MHz": 0.7}}}, "structure": {"cell": {"a": 5.753, "b": 5.969, "c": 8.684}, "sites": [["Cu", "4e", 0, 0.25, 0.6231], ["Ga", "4c", 0.25, 0.25, 0.25], ["Rh", "4a", 0, 0, 0], ["O", "8h", 0, 0.0244, 0.2353], ["O", "8i", 0.2378, 0.25, 0.0187]], "relaxed_in": "r²SCAN+U (U = 3 eV on Cu)", "starting_structure": "a calculated one from the Alexandria database"}, "ground_state": {"method": "r²SCAN+U", "program": "dft", "energy_above_hull_meV_per_atom": 31, "magnetic_order": "antiferromagnetic"}, "notes_on_the_results": {"notes": ["By Löwdin's projections, Cu's d orbitals hold 9.36 electrons, and dxy + dx²−y² − (dxz + dyz)/2 − dz² is −0.57, with z along the axis of Vzz. These counts move charge from anions to cations, so they compare only between sites with like neighbours, and to about 0.03 electron. A positive imbalance makes Vzz more positive, but uneven p orbitals, which aren't counted, often outweigh it.", "Where the asymmetry is near 1, Vzz's sign and axis say little.", "The remaining notes are on the crystal's structure and ground state.", "The electrons with a U may settle in several states, and this is the lowest that a search found in this cell."]}, "run_times": {"this_property": ["r²SCAN+U single point with electric field gradients (28 atoms, 150 k-points, spin-polarised): 78 s on 16 vCPUs (Intel Xeon).", "r²SCAN+U single point (28 atoms, 150 k-points, spin-polarised): 74 s on 16 vCPUs (Intel Xeon).", "Together these used 41 vCPU-minutes."]}}